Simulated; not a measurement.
{"formula": "Nb5Zn", "space_group": "P4/mmm", "property": "relaxed structure and formation energy", "method": {"name": "r²SCAN", "program": "dft", "known_error": "On alloys and other crystals with few anions or none in our tests, it missed measured formation enthalpies by 0.05 eV per atom and volumes by 1.5% on average. Its competing phases and elements may have used one too. Put on one zero, their energies agreed within 0.13 meV per atom in nine of ten, but about one magnetic run in fifty ended in another state."}, "notes": ["A learned potential took the relaxation's first steps, and DFT finished it. No distortion of lower symmetry was looked for, except any that an order of spins or orbitals brings, so the crystal may be unstable against one.", "The hull is built from a list of measured and predicted phases of these elements, in the same method. Most of those were relaxed by a learned potential and then loosely by DFT, which in a few left the potential's cell as it was.", "In our tests the cohesive energies of 22 transition metals missed by 0.4 eV per atom on average, and a compound carries its elements' errors in proportion.", "The states at the Fermi level are averaged over about 0.1 eV.", "A label such as Nb1 counts that element's sites, in the structure's order.", "The formation energy is relative to bcc Nb and hcp Zn.", "Our list of phases has no other structure of this formula, so none was compared."], "structure": {"cell": {"a": 3.359, "c": 9.214}, "sites": [["Nb", "1a", 0, 0, 0], ["Nb", "2g", 0, 0, 0.3434], ["Nb", "2h", 0.5, 0.5, 0.1763], ["Zn", "1d", 0.5, 0.5, 0.5]], "relaxed_in": "r²SCAN", "before_relaxation": {"source": "a calculated one from the Alexandria database", "space_group": "P4/mmm", "cell": {"a": 3.375, "c": 9.291}, "sites": [["Nb", "1a", 0, 0, 0], ["Nb", "2g", 0, 0, 0.3423], ["Nb", "2h", 0.5, 0.5, 0.176], ["Zn", "1d", 0.5, 0.5, 0.5]]}}, "values": {"formation_energy_eV_per_atom": -0.032, "energy_above_hull_meV_per_atom": 31, "cohesive_energy_eV_per_atom": 5.64, "band_gap_eV": 0.0, "states_at_fermi_level_per_eV_per_atom": 0.95, "unenhanced_sommerfeld_coefficient_mJ_per_K2_per_mol_of_atoms": 2.24, "density_g_per_cm3": 8.47, "volume_Å3_per_atom": 17.32, "magnetic_order": "none", "dimensions_of_bonding": 3, "is_polar": false, "nearest_neighbours_Å": {"Nb–Zn": 2.78, "Nb–Nb": 2.83}, "neighbours": {"Nb1": "14 Nb (8 at 2.88, 2 at 3.16 and 4 at 3.36 Å)", "Nb2": "4 Zn at 2.78 Å and 10 Nb at 2.83 to 3.36 Å", "Nb3": "13 Nb (8 at 2.83 to 2.88 and 5 at 3.25 to 3.36 Å) and 1 Zn at 2.98 Å", "Zn": "10 Nb (8 at 2.78 and 2 at 2.98 Å)"}, "shortest_distances_of_other_pairs_Å": {"Zn–Zn": 3.36}, "lowest_mixture_of_other_formulas": [{"formula": "Nb", "share_of_atoms": 0.691}, {"formula": "Nb6Zn7", "space_group": "R-3m", "share_of_atoms": 0.309, "formation_energy_eV_per_atom": -0.204, "structure_is_from": "the Materials Project"}], "energy_above_that_mixture_meV_per_atom": 31}, "notes_on_the_results": {"notes": ["The relaxed crystal is itself among the listed phases, one from Alexandria.", "No lower state came from starting with parallel or opposed spins."]}, "run_times": {"relaxation_and_ground_state": ["The learned potential PET-MAD, first guess at the structure, which DFT may not use (6 atoms): 9 s on 4 vCPUs (AMD EPYC).", "r²SCAN single point, 13 runs: from 6 s (6 atoms, 324 k-points, light settings) to 24 s (12 atoms, 200 k-points, spin-polarised, light settings) on 4 vCPUs (AMD EPYC), summing to 2.4 min.", "r²SCAN relaxation (6 atoms, 384 k-points, 5 steps): 11 s on 4 vCPUs (AMD EPYC).", "r²SCAN relaxation (6 atoms, 864 k-points, 4 steps): 7 s on 16 vCPUs (AMD EPYC).", "r²SCAN single point with band energies (6 atoms, 384 k-points, bands at 205 k-points): 16 s on 4 vCPUs (AMD EPYC).", "Together these used 14 vCPU-minutes."]}}